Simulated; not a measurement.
{"formula": "MnAsSe", "space_group": "P2_1/c", "property": "magnetic moments under pressure", "method": {"name": "r²SCAN, from cells of slightly less and more volume with the shape and atoms relaxed, at 0 K", "program": "dft", "known_error": "In our tests of r²SCAN on three strongly magnetic metals, the net moment's fall with pressure was within 12% of the measured one in two of them, but three times too small in YFe₂, and in 29 crystals whose d ln m/d ln V was 1 or more, another meta-GGA found no magnetic order in half, and typically differed by a factor of two in the rest."}, "notes": ["r²SCAN can give V, Cr or Mn moments that are too large, or that the real metal lacks, and may then make it far too soft. In one test, on ten metals in which a third or more of the atoms were of those elements and had at least 1 μB, three bulk moduli were 24 to 43% below the measured ones, and the rest within 18%.", "The remaining notes are on the crystal's structure and ground state.", "r²SCAN can give a metal moments that are too large, or that the real one lacks, and can choose the wrong order.", "r²SCAN's large moments on Mn made several metals' volumes over 5% too large in our tests."], "caution": "The crystal's structure or ground state is in some doubt; see the notes after the results.", "values": {"log_moment_slope_with_log_volume": 0.48, "hydrostatic_bulk_modulus_GPa": 67.2}, "structure": {"cell": {"a": 7.807, "b": 6.319, "c": 6.411, "beta": 127.32}, "sites": [["Mn", "4e", 0.2488, -0.0008, -0.0022], ["As", "4e", 0.3514, 0.6221, 0.1987], ["Se", "4e", 0.1613, 0.1102, 0.3234]], "relaxed_in": "r²SCAN", "starting_structure": "a calculated one from the Alexandria database"}, "ground_state": {"method": "r²SCAN", "program": "dft", "energy_above_hull_meV_per_atom": 175, "magnetic_order": "ferromagnetic"}, "notes_on_the_results": {"notes": ["With 2% less and more volume (steps of 0.02 in ln V), and the shape and atoms relaxed, in the same magnetic order, the pressure changes by +1.41 and −1.28 GPa, which is a bulk modulus of 67.2 GPa. Each 1% of volume changes a by 0.46%, b by 0.29% and c by 0.34%, and the angles too.", "The integral of the spin density's size, which is 1.53 μB per atom, changes by −0.96% when squeezed and by +0.97% when stretched, so d ln m/d ln V is 0.48. The net moment doesn't change.", "The remaining notes are on the crystal's structure and ground state.", "The crystal's relaxation moved far from the starting structure.", "Another structure of this formula, one built by analogy with a form of NiAsSe, in space group P2_13, lies 9 meV per atom below the crystal."]}, "run_times": {"this_property": ["r²SCAN relaxation in a fixed cell, 9 runs (12 atoms, 360 k-points, spin-polarised): from 38 s (2 steps) to 72 s (4 steps) on 16 vCPUs, summing to 8.2 min."]}}